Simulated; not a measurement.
{"formula": "HfNi", "space_group": "Cmcm", "property": "phonon-limited electrical resistivity", "method": {"name": "Harmonic phonons and their coupling to the electrons by linear response in r²SCAN, without spin–orbit coupling, and then the Boltzmann equation, whose result our own script scales to the converged plasma energy", "program": "dft", "known_error": "In our tests it gave 0.35 to 1.6 times the measured resistivities of 37 compounds, and typically 0.85 times."}, "notes": ["The mesh of phonons stands for a supercell 18 Å wide. The electrons' smearing of 0.4 eV, with which the phonons were calculated, can hide a weak charge-density wave. For the sums over the Fermi surface, the phonons and their coupling were interpolated onto a much denser mesh.", "The resistivity that is given without an axis is the inverse of the conductivity's mean over directions, the mean free path is a mean too, and the plasma energy a root mean square.", "In our tests on 20 superconductors, λ in r²SCAN was typically 1.5 times the value inferred from experiment."], "caution": "Some of these results are doubtful; see the notes after them.", "values": {"resistivity_300K_microohm_cm": 26, "resistivity_by_axis_300K_microohm_cm": {"a": 21, "b": 30, "c": 29}, "resistivity_rise_300K_percent_per_K": 0.35, "resistivity_77K_microohm_cm": 4.9, "resistivity_of_8nm_wire_along_best_of_three_axes_300K_microohm_cm": 31, "current_weighted_mean_free_path_300K_nm": 6.5, "drude_lifetime_300K_fs": 12, "electronic_thermal_conductivity_by_wiedemann_franz_300K_W_per_m_K": 28, "plasma_energy_eV": 3.9, "plasma_energy_by_axis_eV": {"a": 4.3, "b": 3.8, "c": 3.5}, "root_mean_square_fermi_speed_1e6_m_per_s": 0.42, "states_of_both_spins_at_fermi_level_per_eV_per_atom": 0.53, "electron_phonon_coupling_lambda": 0.37, "transport_electron_phonon_coupling": 0.35, "phonon_energy_below_which_half_of_the_transport_coupling_lies_meV": 12, "phonon_energy_below_which_half_of_the_resistivity_at_77K_lies_meV": 10}, "structure": {"cell": {"a": 3.214, "b": 9.832, "c": 4.046}, "sites": [["Hf", "4c", 0, 0.1395, 0.25], ["Ni", "4c", 0, 0.4163, 0.25]], "relaxed_in": "r²SCAN", "starting_structure": "a calculated one from the Materials Project"}, "ground_state": {"method": "r²SCAN", "program": "dft", "energy_above_hull_meV_per_atom": 0, "magnetic_order": "none"}, "notes_on_the_results": {"notes": ["The density of states is averaged over much less than 0.1 eV, and a mean over that range differs from it.", "In μΩ cm, the resistivity is 1207 times the transport coupling, λ_tr, over the square of the plasma energy in eV, times 0.97 for how fully 300 K excites the phonons, and times 0.97 for the rest: the current favours the states that scatter least, and the bands change within kT of the Fermi level. The rise with temperature and the value at 77 K are by Ziman's formula, which at 77 K lay 10 to 80% above the full Boltzmann equation in our tests.", "The wire is a square one along a, the best of three directions at right angles, whose walls scatter every electron diffusely. Wires in other directions may differ: in our two tests on cubic metals, they gave up to 7% more in NiAl, and about twice as much in ReO₃.", "The mean free path isn't scaled to the converged plasma energy, and its convergence with the mesh for the Fermi surface wasn't checked. With an eighth of the points on the mesh for the Fermi surface, the resistivity comes out within 1%, and the wire's differs by 1%. The full mesh's density of states is within 3% of the converged one. There were 4 runs, in which the phonons' mesh, the k-points and the Fermi surface's mesh stood for supercells of the following widths. At 12, 36 and 97 Å, some phonons came out imaginary between the calculated wavevectors, and λ was 0.37. At 14, 28 and 110 Å, the same happened. At 16, 32 and 96 Å, λ was 0.37. The run at 18, 37 and 110 Å gave this result. Since another run had very soft or imaginary phonons, the crystal may be nearly unstable, and the result is rougher than usual."]}, "run_times": {"this_property": ["r²SCAN single point (4 atoms, 144 k-points): 6 s on 4 vCPUs (AMD EPYC).", "r²SCAN relaxation (4 atoms, 576 k-points, 4 steps): 15 s on 4 vCPUs (AMD EPYC).", "r²SCAN relaxation (4 atoms, 3,300 k-points, 5 steps): 19 s on 16 vCPUs (AMD EPYC).", "r²SCAN DFPT electron–phonon coupling with its ground state, Boltzmann resistivity and Eliashberg equations, 4 runs (4 atoms): from 6.9 min (288 k-points, 36-point q-mesh, 18,432-point fine k- and q-mesh) to 24 min (576 k-points, 72-point q-mesh, 15,552-point fine k- and q-mesh) on 60 vCPUs (Intel Xeon), summing to 48 min.", "Together these used 48 vCPU-hours."]}}